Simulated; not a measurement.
{"material": "amorphous Al₀.₇Nd₀.₃O₁.₅ on monolayer WS₂", "family": "amorphous insulators on monolayer channels", "design": {"channel": "WS2", "host": "Al", "guest": "Nd", "share": 0.3, "nitrogen": 0}, "what": "one cell of amorphous Al₀.₇Nd₀.₃O₁.₅", "formula": "Al32Nd14O69", "method": "Quenched from the melt with the learned potential PET-MAD, which also gave the vibrations, and relaxed with its cell in r²SCAN (our DFT code). The gap with vibrations is from one snapshot, so its difference from the gap at rest is noisy. A gap is at Γ. It passes over one filled level for every 20 anions, and up to as many empty ones that are spread over fewer than ten atoms. Our DFT code is version 0.2.0, and VASP is version 6.6.1, in our patched build r10. PET-MAD gives forces in two ways, as the gradient of its energy and by a quicker direct prediction, which needn't agree with it. This cell was quenched with the gradient, and the glasses in the method's own check against measurements with the direct forces. The optical permittivity is from r²SCAN in VASP.", "check_against_measurements": {"summary": "This method failed its check, against 20 barriers for holes by photoemission on MoS₂ and WS₂ of one or more layers. A change of insulator was 1.31 eV off (root mean square), where 0.5 was allowed and predicting no change gives 1.28. The values were 1.0 eV off, and the worst, one each of TiO₂ and ZnO, 2.5 eV. Three changes of channel on silica were 0.95 eV off, against 0.57. Six conduction edges by internal photoemission were from 0.4 eV too low to 1.4 eV too high. These figures are from before hydrogen was tethered to the anions in the melt. The channel's gap, which the barrier for electrons subtracts, is unchecked, as are the density, the permittivity and the bonds.", "properties": {}}, "known_limit": "Where our DFT code holds a lanthanide's 4f shell in the core, it uses pslibrary's PAW files with an added f projector. That projector was set by agreement with VASP, so a repeat in VASP isn't wholly independent.", "caveats": ["The learned potential treated Nd as La. DFT has Nd with its 4f shell in the core, so the edges leave out any 4f levels.", "By our own rule, a cell is partly crystallised if its cations' strongest Bragg peak is over half a perfect crystal's. Glassy ones have 0.15 to 0.4 of it, and some lie between.", "The hybrid's gaps of these glasses can miss those of real films by about 2 eV either way. Silica's is 9.9 eV against a measured 8.9 (Afanas'ev and Stesmans, 2000)."], "quench_ps": 13.8, "partly_crystallised": false, "density_g_cm3": 4.403, "optical_permittivity_zz": 3.129, "gap_ev": {"r2scan": 4.182, "hse06": 5.211, "dielectric_dependent_pbe0": 6.605, "dielectric_dependent_pbe0_with_vibrations": 6.324}, "cations": {"Al": {"anions_around": 4.438, "median_bond_angstrom": 1.791}, "Nd": {"anions_around": 7.429, "median_bond_angstrom": 2.473}}, "largest_force_left_ev_angstrom": 0.013, "structure_from_learned_potential": {"lattice_angstrom": [[11.612, 0.0, 0.0], [0.0, 11.612, 0.0], [0.0, 0.0, 11.612]], "sites_fractional": [["O", 0.0687, 0.6898, 0.5786], ["O", 0.7148, 0.1223, 0.3175], ["O", 0.1225, 0.0515, 0.4707], ["O", 0.299, 0.7016, 0.6779], ["Al", 0.6417, 0.7783, 0.9793], ["Al", 0.7079, 0.7991, 0.2313], ["Al", 0.697, 0.7598, 0.492], ["Al", 0.814, 0.9544, 0.5891], ["O", 0.614, 0.5264, 0.9517], ["Nd", 0.0474, 0.0605, 0.6918], ["O", 0.5202, 0.1168, 0.729], ["Al", 0.8129, 0.215, 0.5729], ["Nd", 0.135, 0.2348, 0.9655], ["O", 0.5509, 0.0469, 0.1502], ["Al", 0.1111, 0.3924, 0.73], ["Nd", 0.1923, 0.9742, 0.1434], ["Al", 0.4619, 0.9283, 0.2103], ["O", 0.3591, 0.5323, 0.8621], ["O", 0.9677, 0.8226, 0.3886], ["Al", 0.8661, 0.2226, 0.0814], ["O", 0.9845, 0.1248, 0.0873], ["Al", 0.6988, 0.0577, 0.1744], ["O", 0.9738, 0.5746, 0.049], ["Al", 0.4778, 0.5812, 0.9472], ["O", 0.4138, 0.2631, 0.5479], ["O", 0.1735, 0.1779, 0.2387], ["Al", 0.1834, 0.3307, 0.2424], ["Nd", 0.3031, 0.1365, 0.4066], ["O", 0.8812, 0.9389, 0.8767], ["O", 0.025, 0.9864, 0.2771], ["O", 0.8297, 0.3029, 0.4516], ["O", 0.5201, 0.5636, 0.2873], ["O", 0.7056, 0.7022, 0.3518], ["Al", 0.6398, 0.0057, 0.3908], ["O", 0.4535, 0.5202, 0.6342], ["O", 0.9398, 0.8946, 0.6379], ["O", 0.5325, 0.0647, 0.4795], ["O", 0.6054, 0.7449, 0.1283], ["O", 0.2853, 0.3443, 0.3535], ["Al", 0.9302, 0.8702, 0.2311], ["Al", 0.9204, 0.7333, 0.0352], ["Al", 0.5777, 0.5996, 0.6184], ["O", 0.59, 0.8962, 0.2994], ["Nd", 0.3677, 0.2791, 0.7531], ["O", 0.6397, 0.5305, 0.4963], ["O", 0.5063, 0.7321, 0.9155], ["O", 0.7851, 0.7347, 0.9566], ["O", 0.3146, 0.1826, 0.9342], ["Al", 0.3334, 0.5639, 0.714], ["O", 0.6672, 0.2395, 0.611], ["Al", 0.729, 0.2961, 0.3305], ["Al", 0.4773, 0.6688, 0.1896], ["Nd", 0.4302, 0.4485, 0.4326], ["O", 0.9017, 0.2558, 0.6852], ["O", 0.0589, 0.3742, 0.3207], ["O", 0.7226, 0.9093, 0.4777], ["O", 0.9807, 0.8766, 0.0822], ["O", 0.1711, 0.8242, 0.2739], ["Al", 0.9713, 0.0096, 0.9771], ["Al", 0.7099, 0.4932, 0.8453], ["O", 0.8196, 0.7023, 0.5627], ["Nd", 0.2053, 0.5746, 0.0047], ["O", 0.7366, 0.1379, 0.8276], ["Al", 0.1868, 0.7779, 0.6185], ["O", 0.7348, 0.4508, 0.2897], ["O", 0.9479, 0.5702, 0.4208], ["O", 0.8963, 0.3318, 0.9724], ["O", 0.0257, 0.7404, 0.9045], ["Nd", 0.5053, 0.931, 0.6714], ["O", 0.7349, 0.3503, 0.7978], ["O", 0.7167, 0.9318, 0.7063], ["O", 0.5245, 0.286, 0.8614], ["Al", 0.2814, 0.756, 0.355], ["Al", 0.3896, 0.8333, 0.9389], ["O", 0.8605, 0.5334, 0.8339], ["O", 0.1541, 0.2478, 0.7494], ["Al", 0.1383, 0.8429, 0.8747], ["O", 0.0893, 0.4413, 0.8755], ["O", 0.5743, 0.7447, 0.577], ["O", 0.9676, 0.1424, 0.8694], ["O", 0.7479, 0.1369, 0.0591], ["Al", 0.9513, 0.4744, 0.9349], ["Al", 0.8535, 0.2431, 0.8311], ["Nd", 0.8755, 0.7497, 0.7683], ["Al", 0.9515, 0.7092, 0.485], ["Al", 0.6549, 0.5591, 0.3492], ["Al", 0.552, 0.2123, 0.5138], ["O", 0.3938, 0.9125, 0.0684], ["O", 0.2522, 0.7702, 0.9436], ["O", 0.8595, 0.7299, 0.1874], ["Nd", 0.9176, 0.496, 0.2376], ["Al", 0.7439, 0.9884, 0.8475], ["O", 0.0154, 0.4461, 0.6296], ["O", 0.7862, 0.9321, 0.2098], ["Al", 0.1018, 0.9088, 0.3953], ["O", 0.1193, 0.9831, 0.9364], ["O", 0.4075, 0.9375, 0.8338], ["O", 0.4029, 0.7786, 0.2627], ["O", 0.6391, 0.925, 0.9352], ["O", 0.4006, 0.601, 0.0785], ["Al", 0.6297, 0.2306, 0.7667], ["Nd", 0.1342, 0.5014, 0.4777], ["O", 0.2804, 0.6109, 0.3978], ["O", 0.8502, 0.2837, 0.2188], ["O", 0.1512, 0.879, 0.7275], ["Nd", 0.4921, 0.0924, 0.9595], ["O", 0.2385, 0.453, 0.6699], ["O", 0.2247, 0.8402, 0.4809], ["Nd", 0.9807, 0.166, 0.3387], ["Nd", 0.8277, 0.4718, 0.6009], ["O", 0.3483, 0.0076, 0.2776], ["O", 0.5854, 0.2989, 0.3919], ["O", 0.8669, 0.0834, 0.5349], ["O", 0.1797, 0.3972, 0.1074], ["O", 0.6808, 0.5758, 0.7214]]}, "structure_after_r2scan": {"lattice_angstrom": [[11.825, 0.109, 0.213], [0.109, 11.107, -0.125], [0.213, -0.125, 11.453]], "sites_fractional": [["O", 0.0603, 0.6795, 0.5918], ["O", 0.6977, 0.1296, 0.3109], ["O", 0.1164, 0.0614, 0.4784], ["O", 0.2855, 0.708, 0.6842], ["Al", 0.6394, 0.7365, 0.962], ["Al", 0.6985, 0.7914, 0.2273], ["Al", 0.6914, 0.7422, 0.4953], ["Al", 0.819, 0.9522, 0.5665], ["O", 0.638, 0.5604, 0.9606], ["Nd", 0.0398, 0.0674, 0.6881], ["O", 0.5165, 0.1508, 0.7668], ["Al", 0.7999, 0.2123, 0.5748], ["Nd", 0.1397, 0.2329, 0.956], ["O", 0.5716, 0.0374, 0.1283], ["Al", 0.1155, 0.3814, 0.7156], ["Nd", 0.1895, 0.9899, 0.1491], ["Al", 0.4645, 0.9247, 0.2012], ["O", 0.3448, 0.5122, 0.8528], ["O", 0.9729, 0.8097, 0.3766], ["Al", 0.8902, 0.225, 0.0885], ["O", 0.0189, 0.1432, 0.0965], ["Al", 0.7108, 0.0533, 0.1689], ["O", 0.9825, 0.5703, 0.0535], ["Al", 0.4884, 0.5329, 0.927], ["O", 0.4065, 0.2612, 0.5552], ["O", 0.1762, 0.1747, 0.2574], ["Al", 0.1839, 0.3316, 0.2422], ["Nd", 0.2949, 0.1397, 0.4161], ["O", 0.8887, 0.9441, 0.8685], ["O", 0.015, 0.9927, 0.2816], ["O", 0.8179, 0.3142, 0.4593], ["O", 0.5097, 0.5543, 0.2907], ["O", 0.6989, 0.6942, 0.3471], ["Al", 0.6378, 0.0016, 0.3891], ["O", 0.4504, 0.5225, 0.6356], ["O", 0.947, 0.8838, 0.5952], ["O", 0.5437, 0.0643, 0.4985], ["O", 0.6003, 0.7377, 0.1211], ["O", 0.2708, 0.3501, 0.3653], ["Al", 0.9236, 0.8686, 0.2363], ["Al", 0.9204, 0.7302, 0.0343], ["Al", 0.5745, 0.6009, 0.6328], ["O", 0.5784, 0.8935, 0.2987], ["Nd", 0.3692, 0.2947, 0.7625], ["O", 0.6451, 0.5475, 0.5014], ["O", 0.4972, 0.705, 0.8965], ["O", 0.7939, 0.7314, 0.9498], ["O", 0.3245, 0.1956, 0.9355], ["Al", 0.3231, 0.565, 0.7096], ["O", 0.6593, 0.2487, 0.625], ["Al", 0.7233, 0.2958, 0.3337], ["Al", 0.4756, 0.6518, 0.1776], ["Nd", 0.4145, 0.4537, 0.4402], ["O", 0.889, 0.2182, 0.6907], ["O", 0.0549, 0.387, 0.3088], ["O", 0.7181, 0.8984, 0.4728], ["O", 0.9691, 0.8805, 0.0847], ["O", 0.1751, 0.8341, 0.2712], ["Al", 0.9645, 0.0168, 0.9884], ["Al", 0.731, 0.5102, 0.8497], ["O", 0.8142, 0.7042, 0.5739], ["Nd", 0.2158, 0.5646, 0.0032], ["O", 0.7192, 0.1497, 0.8612], ["Al", 0.1749, 0.778, 0.6208], ["O", 0.7268, 0.447, 0.2772], ["O", 0.9389, 0.5739, 0.4313], ["O", 0.8947, 0.3411, 0.9805], ["O", 0.0316, 0.7356, 0.9093], ["Nd", 0.5392, 0.9417, 0.6822], ["O", 0.7484, 0.3589, 0.8075], ["O", 0.7381, 0.9608, 0.6981], ["O", 0.5281, 0.3776, 0.854], ["Al", 0.279, 0.7587, 0.351], ["Al", 0.3907, 0.8184, 0.926], ["O", 0.8797, 0.54, 0.8217], ["O", 0.1635, 0.2321, 0.7388], ["Al", 0.1393, 0.8433, 0.8827], ["O", 0.0952, 0.4332, 0.8663], ["O", 0.571, 0.7527, 0.5922], ["O", 0.9684, 0.1481, 0.88], ["O", 0.8112, 0.0953, 0.061], ["Al", 0.961, 0.4773, 0.9305], ["Al", 0.8487, 0.2399, 0.8425], ["Nd", 0.9017, 0.759, 0.7681], ["Al", 0.9485, 0.7261, 0.5004], ["Al", 0.6413, 0.5501, 0.3488], ["Al", 0.5488, 0.2217, 0.5242], ["O", 0.3977, 0.9094, 0.058], ["O", 0.2523, 0.7654, 0.9442], ["O", 0.8546, 0.7204, 0.1845], ["Nd", 0.9053, 0.5102, 0.2417], ["Al", 0.7474, 0.9908, 0.852], ["O", 0.0155, 0.4077, 0.6133], ["O", 0.7795, 0.9259, 0.2292], ["Al", 0.0932, 0.9128, 0.3953], ["O", 0.1202, 0.9878, 0.9503], ["O", 0.4062, 0.9321, 0.8238], ["O", 0.3974, 0.7707, 0.2501], ["O", 0.6352, 0.8996, 0.9007], ["O", 0.4105, 0.568, 0.0665], ["Al", 0.6272, 0.2621, 0.7879], ["Nd", 0.1222, 0.5018, 0.4699], ["O", 0.2764, 0.6105, 0.3997], ["O", 0.8522, 0.278, 0.2273], ["O", 0.1244, 0.8791, 0.7341], ["Nd", 0.4793, 0.0745, 0.9581], ["O", 0.2349, 0.4528, 0.6509], ["O", 0.2094, 0.8401, 0.4817], ["Nd", 0.9835, 0.1812, 0.3496], ["Nd", 0.8328, 0.4846, 0.5936], ["O", 0.3577, 0.0186, 0.2719], ["O", 0.5815, 0.3149, 0.4051], ["O", 0.8562, 0.0859, 0.5021], ["O", 0.1903, 0.3857, 0.1012], ["O", 0.6827, 0.5765, 0.7253]]}, "run_times": ["r²SCAN and HSE06 on the channel in our DFT code, 2 runs (3 to 12 atoms): 22 to 28 s each on 16 vCPUs (AMD EPYC, Intel Xeon).", "melt and quench of the film with PET-MAD, 16 runs (137 atoms): 819 to 2,213 s each on 4 vCPUs (AMD EPYC, Intel Xeon).", "relaxation of the sheet on the film with PET-MAD and D3, 16 runs (173 atoms): 257 to 993 s each on 4 vCPUs (AMD EPYC, Intel Xeon).", "r²SCAN+rVV10 relaxation of the stack in our DFT code, 16 runs (173 atoms): 75 to 126 s each on 16 vCPUs (AMD EPYC, Intel Xeon).", "melt, quench and vibrations of the glass with PET-MAD, on its energy's gradient, 6 runs (115 atoms): 2,290 to 3,091 s each on 4 vCPUs (Intel Xeon).", "r²SCAN relaxation of the glass in our DFT code, 6 runs (115 atoms): 107 to 1,157 s each on 16 vCPUs (AMD EPYC, Intel Xeon).", "levels of the glass in our DFT code, once with HSE06 and twice with dielectric-dependent PBE0, 6 runs (115 atoms): 227 to 377 s each on 16 vCPUs (AMD EPYC, Intel Xeon)."]}